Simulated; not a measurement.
{"formula": "MgHfIrAl", "space_group": "F-43m", "property": "orbital make-up of the electronic states", "method": {"name": "r²SCAN, with Löwdin's projections of the states", "program": "our DFT code", "known_error": "In our tests on 61 crystals, our DFT code and VASP agreed within 0.05 eV on a centre and 1 point on a share nine times in ten, but another choice of orbitals often changes a share by 10 to 60% of itself, and typically moves a centre by 0.1 eV, or by 0.3 for an early metal's d and 0.7 for a metal's p."}, "notes": ["Our DFT code projects the states on free atoms' orbitals, made orthogonal by Löwdin's method, and our own script averages over energy, so counts and shares are approximate.", "A shell's centre is the mean energy of the middle 80% of its filled states, over all its element's atoms, and its marks are the means around their 10% and 90% points. Its count includes its share of the bonds, so a formally empty shell has one too.", "Energies are from the valence-band top, and states are counted down to −12 eV, or −17 for Hf 5d and Al 3p. A shell may have gaps between its marks, so its centre is a mean and needn't be a level. Weight in a distant band can pull a mark far out, and the centre too.", "The shares of the highest filled and the lowest empty state are means over any states that are degenerate with them. Those within 0.3 eV can differ, since a flatter band nearby can outweigh that state.", "The rest of the states lies in shells that aren't named, such as most elements' outer s, or in no orbital, as between the atoms. Most metals' empty p shells aren't projected on, so their neighbours' counts and shares take in part of that weight.", "These states are calculated without spin–orbit coupling, which would split Hf 5d and Ir 5d.", "The remaining notes are on the crystal's structure and ground state.", "In an intermetallic compound, boride, carbide or silicide of a transition metal, the gap in r²SCAN can be too wide as well as too narrow."], "values": {"filled_shells": {"Hf 5d": {"electrons_per_atom": 3.5, "centre_eV": -2.25, "lower_mark_eV": -5.2, "upper_mark_eV": -0.4}, "Ir 5d": {"electrons_per_atom": 8.0, "centre_eV": -2.88, "lower_mark_eV": -4.4, "upper_mark_eV": -1.4}, "Al 3p": {"electrons_per_atom": 2.8, "centre_eV": -2.94, "lower_mark_eV": -5.8, "upper_mark_eV": -0.5}}, "shares_within_0.3_eV_of_the_valence_band_top_percent": {"Hf 5d": 50, "Al 3p": 20, "Ir 5d": 19, "the rest": 11}, "shares_within_0.3_eV_of_the_conduction_band_bottom_percent": {"Ir 5d": 47, "Hf 5d": 27, "Al 3p": 10, "the rest": 16}, "shares_of_the_highest_filled_state_percent": {"Hf 5d": 37, "Ir 5d": 30, "Al 3p": 20, "the rest": 13}, "shares_of_the_lowest_empty_state_percent": {"Ir 5d": 57, "Hf 5d": 22, "Al 3p": 6, "the rest": 15}}, "structure": {"cell": {"a": 6.387}, "sites": [["Mg", "4a", 0, 0, 0], ["Hf", "4c", 0.25, 0.25, 0.25], ["Ir", "4b", 0.5, 0.5, 0.5], ["Al", "4d", 0.75, 0.75, 0.75]], "relaxed_in": "r²SCAN", "starting_structure": "a calculated one from the Open Quantum Materials Database"}, "ground_state": {"method": "r²SCAN", "program": "our DFT code", "energy_above_hull_meV_per_atom": 56, "magnetic_order": "none"}, "run_times": {"this_property": ["Our DFT code, r²SCAN single point with density of states (4 atoms, 7×7×7 k-mesh, 15×15×15 k-mesh for the density of states): 12 s on 4 vCPUs (AMD EPYC)."]}}